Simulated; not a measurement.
{"formula": "BiSbOSe2", "space_group": "P4/nmm", "property": "band gap", "method": {"name": "HSE06, without phonons or spin–orbit coupling, but for the values that name the coupling", "program": "dft"}, "notes": ["HSE06's band edges were sought on its k-mesh, at points where the ground state's bands lie at or near their edges, and where its own levels pointed to a narrower gap. So a place that symmetry doesn't fix is usually taken from those bands, and is only rough.", "The change that spin–orbit coupling makes to the gap is from HSE06 made self-consistent with it.", "In our tests on 16 gaps under 4 eV, HSE06 with the coupling was 0.2 eV narrower than measured on average, and it can be 1 eV narrower in an ionic crystal.", "Coordinates of k are in the reciprocal axes of the conventional cell.", "The remaining notes are on the crystal's structure and ground state.", "The ground state's two gaps alone don't show whether spin–orbit coupling has inverted the bands."], "caution": "Some of these results are doubtful; see the notes after them.", "values": {"band_gap_eV": 0.14, "gap_type": "direct", "valence_top_at": "near k = (0.48, 0, 0)", "conduction_bottom_at": "near k = (0.48, 0, 0)", "least_direct_gap_eV": 0.14, "band_gap_with_spin_orbit_eV": 0.0}, "structure": {"origin_choice": 2, "cell": {"a": 3.995, "c": 14.318}, "sites": [["Bi", "2c", 0.25, 0.25, 0.0866], ["Sb", "2c", 0.25, 0.25, 0.6341], ["O", "2a", 0.75, 0.25, 0], ["Se", "2c", 0.25, 0.25, 0.3907], ["Se", "2c", 0.25, 0.25, 0.8115]], "relaxed_in": "r²SCAN+rVV10", "starting_structure": "a calculated one from the Alexandria database"}, "ground_state": {"method": "r²SCAN+rVV10", "program": "dft", "energy_above_hull_meV_per_atom": 56, "band_gap_eV": 0.05, "band_gap_with_spin_orbit_eV": 0.07, "magnetic_order": "none"}, "notes_on_the_results": {"notes": ["With the coupling, any gap is under 0.05 eV."], "on_the_method": {"known_error": "In our tests on 27 semiconductors to which it gave under 1 eV, HSE06 missed the measured gap by 0.2 eV on average."}}, "run_times": {"this_property": ["HSE06 single point with band energies, 11 runs (10 atoms): from 22 s (50 k-points, bands at 1 k-point) to 55 s (98 k-points, bands at 18 k-points) on 16 vCPUs (AMD EPYC), summing to 6.7 min.", "HSE06+SOC single point with band energies (10 atoms, 50 k-points, bands at 2 k-points): 85 s on 32 vCPUs (AMD EPYC).", "Together these used 2.5 vCPU-hours."]}}